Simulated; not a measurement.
{"subject": "A step of wet etching: the Si–Ge bond of SiH(OH)₂–GeH₃, attacked in water by HF, with 3 further water molecules", "context": "The cluster is a free molecule that stands for one site of SiGe, with no lattice to hold it. The etchant is met in dilute HF. Clusters and etchants are crossed systematically, so this needn't be a workable etch, and one step's rate isn't a film's etch rate.", "cluster_smiles": "O[SiH:1](O)[GeH3:2]", "etchant_smiles": "[FH:3]", "numbered_atoms": "1 is the centre, 2 leaves it, and 3 or an atom like it attacks. Protons on N, O, S and halogens are free to move, so the names are of the starting forms.", "total_charge": 0, "method": {"search": "A learned potential (OrbMol-v2), with a correction for the solvent that we fitted to DFT, searched at random for the complexes, intermediates and saddles, with protons passing directly or by way of the other molecules. It kept only paths on which the named etchant breaks the named bond, though a water may bind the centre too, and which leave the cluster's other bonds whole. So an attack by another of the molecules, on another bond or on a capping group may be faster. Most of that search ran on a quicker network that we taught to copy the potential, which then refined the lowest. All structures are closed shells, so no path by way of radicals, or of the solid's own electrons and holes, was searched.", "structures_and_vibrations": "B3LYP-D4 in PySCF, in a C-PCM continuum of water with SMD's radii (but at least 2 Å for metals), then converged the lowest candidates, followed each saddle downhill to both its ends by relaxations in short steps, and gave the vibrations, by differences of its forces. Its basis is def2-SVP on H to F, and def2-TZVP on heavier atoms without the main groups' f functions, with diffuse functions on N, chalcogens and halogens. Every structure, vibration and energy here is from DFT or beyond. ", "energies": "Final energies are single points by PySCF, in the def2-TZVPD basis with density fitting, in SMD's continuum of water at 25 °C, with SMD18's radii for Br and I and at least 2 Å for each metal. Elements past Kr have def2's scalar-relativistic core potentials, and there is no other relativity, no spin–orbit coupling and no counterpoise correction. The second continuum is C-PCM, with 1.2 times the van der Waals radii (1.32 Å for H, and at least 2.4 Å for metals) and no surface tensions. The values in a vacuum are on the same structures. There most ions with two or more negative charges don't bind their last electrons, which only the basis holds in. CCSD(T) is a composite estimate of its basis limit in a vacuum, with ωB97M-V's solvation energy added: Hartree–Fock in quadruple zeta, MP2's correlation extrapolated from triple and quadruple zeta (both by PySCF), and Psi4's DLPNO-CCSD(T) less its local MP2 in triple zeta, with its normal cut-offs, but for a tight one on pairs and looser ones on triples. The bases are jun-cc-pV(n+d)Z for H, B to F and Al to Cl, cc-pwCVnZ for the d block, and aug-cc-pwCVnZ less its highest diffuse shell for the heavier p block, with core potentials from Cu on. The d block's outer cores and the heavier p block's d shells are correlated, and other cores are frozen. On 14 small reactions of ours, the local approximation was 0.014 eV (0.6% of their mean size) from canonical CCSD(T) on average, and at most 0.04 eV (3%), and bound every complex a little too weakly.", "charges_and_bond_orders": "Charges, Wiberg's bond orders (both in intrinsic atomic orbitals) and frontier levels are ωB97M-V's in SMD. Atoms are numbered by their lines in that point's own structure, and angles are in degrees.", "free_energies": "A free energy adds to each method's energy the zero-point and thermal terms of a rigid rotor and harmonic oscillator, with Grimme's free-rotor entropy for soft modes, at 1 mol/L. Each state is the lowest arrangement that was found for it, with no symmetry number or entropy of conformers, so values are for one bond. Changes of conformer and of hydrogen bonds, the moves of protons away from an intermediate's centre or within the reactants' and products' complexes, and a metal's uptake of water are all taken to be fast.", "barriers_and_rates": "The barrier is the largest rise in free energy along the path, from the separate reactants, their complex, or any intermediate that is reached before that rise's top. B3LYP-D4, with estimated thermal terms, judges which minima off the path are so reached. But where such a minimum seemed deep enough to raise the barrier, and its way in lay within about 30 kJ/mol of that top, ωB97M-V at 25 °C settles it for all methods. Every method's barrier is along the path that is lowest by ωB97M-V, which needn't be its own lowest. Rates are Eyring's, with no tunnelling or recrossing. The continuum is that of pure water at 25 °C at every temperature, which is a rough stand-in for a hot or concentrated bath, and its own entropy is counted in the energy. Bringing molecules together costs a gas's entropy here, so a barrier from the separate reactants probably grows too fast with temperature, by roughly 15 kJ/mol in 100 K, and these rates give no reliable activation energy."}, "known_errors": "These calculations missed their check against measurements, in every method. On 31 measured rates of molecules in water, ωB97M-V's barriers are 13 kJ/mol (17%) off on average, which is over a hundredfold in rate. It orders 49 of 53 clearly different pairs of molecules' rates rightly, but its differences are about as far off as the measured ones are large. Against 19 etch rates of Si, Ge and their compounds, each taken as one site's barrier, it's 27 kJ/mol (30%) off, and orders only 16 of 21 clear pairs rightly, so it doesn't predict selectivities. Its 22 activation energies are 30 kJ/mol (51%) too low on average. No molecule tested an oxidation, fluoride's attack on Si, or any bond of Si or Ge but Si–O, and nothing tested HfO₂, ZrO₂, a low-k film or any III–V compound but AlN. For bonds of Ge, ωB97M-V rightly makes SiGe slower than Si in TMAH, but with a barrier 40 kJ/mol (46%) too high. That of Ge in H₂O₂ is 57 (83%) too high, which wrongly makes it slower than Si there, though it really etches far faster. In our own tests, three new searches in place of the one, with an earlier and less thorough way of following them up, moved 102 barriers by 4 kJ/mol (6%) on average, 13 of them by over 10, and by at most 26. Converging and vibrating the structures again in a triple-zeta basis on every atom moved 21 smaller cases' barriers by 1.2 kJ/mol (1.4%) on average, and by at most 4. The forces leave out the grid's response. Adding it, on a finer grid, moved 34 structures' free energies by 0.3 kJ/mol on average (0.4% of a typical barrier), and by at most 3.", "separate_reactants": {"about": "The zero of every level is the cluster alone at 1 mol/L, and the etchant together with its waters at 1 mol/L, each in the continuum.", "cluster": {"centre": "Si2", "centre's_charge": 1.28, "centre's_neighbours": [{"atoms": "Si2–Ge4", "group": "GeH₃, which leaves", "length_ang": 2.392, "bond_order": 0.92, "charge": 0.14}, {"atoms": "Si2–O1", "group": "OH", "length_ang": 1.658, "bond_order": 0.75, "charge": -0.91, "hydrogen_bonds_accepted": 0, "angle_from_the_leaving_atom": 110}, {"atoms": "Si2–O3", "group": "OH", "length_ang": 1.658, "bond_order": 0.75, "charge": -0.91, "hydrogen_bonds_accepted": 0, "angle_from_the_leaving_atom": 111}, {"atoms": "Si2–H6", "group": "H", "length_ang": 1.477, "bond_order": 0.89, "charge": -0.18, "angle_from_the_leaving_atom": 115}], "highest_filled_eV": -9.667, "lowest_empty_eV": 0.887}, "etchant_with_its_waters": {"molecules": "HF + 3 H₂O", "highest_filled_eV": -11.694}}, "mechanism": "associative: the centre takes a new group, and the bond breaks afterwards", "lowest_path_found": [{"point": "the reactants' complex", "molecules": "GeSiH₆O₂ + HF + 3 H₂O", "free_energy_at_25_C_kJ_per_mol": {"ωB97M-V": 18.8, "PBE0-D3(BJ)": 14.7, "r²SCAN-D4": 12.7, "LC-ωPBE-D3(BJ)": 19.3, "CCSD(T)": 22.2, "ωB97M-V in C-PCM": 23.5}, "energy_without_thermal_terms_by_ωB97M-V_kJ_per_mol": -37.9, "centre": "Si2", "centre's_charge": 1.26, "centre's_neighbours": [{"atoms": "Si2–Ge4", "group": "GeH₃, which leaves", "length_ang": 2.395, "bond_order": 0.92, "charge": 0.14}, {"atoms": "Si2–O1", "group": "OH", "length_ang": 1.65, "bond_order": 0.77, "charge": -0.93, "hydrogen_bonds_accepted": 0, "angle_from_the_leaving_atom": 111}, {"atoms": "Si2–O3", "group": "OH", "length_ang": 1.661, "bond_order": 0.74, "charge": -0.9, "hydrogen_bonds_accepted": 1, "angle_from_the_leaving_atom": 109}, {"atoms": "Si2–H10", "group": "H", "length_ang": 1.479, "bond_order": 0.89, "charge": -0.18, "angle_from_the_leaving_atom": 114}]}, {"point": "saddle 1", "what": "Between the two ends of its descents, Si2–F5 forms, H16 moves from F5 to O8 and H20 moves from O8 to O6.", "unstable_mode_per_cm": "453i", "that_mode_mostly_changes": ["O6–H20", "O8–H20"], "free_energy_at_25_C_kJ_per_mol": {"ωB97M-V": 52.5, "PBE0-D3(BJ)": 51.8, "r²SCAN-D4": 44.3, "LC-ωPBE-D3(BJ)": 52.8, "CCSD(T)": 65.8, "ωB97M-V in C-PCM": 66.0}, "energy_without_thermal_terms_by_ωB97M-V_kJ_per_mol": -4.4, "centre": "Si2", "centre's_charge": 1.31, "centre's_neighbours": [{"atoms": "Si2–Ge4", "group": "GeH₃, which leaves", "length_ang": 2.406, "bond_order": 0.88, "charge": 0.09}, {"atoms": "Si2–O1", "group": "OH", "length_ang": 1.704, "bond_order": 0.66, "charge": -0.88, "hydrogen_bonds_accepted": 1, "angle_from_the_leaving_atom": 118}, {"atoms": "Si2–O3", "group": "OH", "length_ang": 1.738, "bond_order": 0.61, "charge": -0.95, "hydrogen_bonds_accepted": 0, "angle_from_the_leaving_atom": 95}, {"atoms": "Si2–F5", "group": "F", "length_ang": 1.91, "bond_order": 0.34, "charge": -0.64, "hydrogen_bonds_accepted": 1, "angle_from_the_leaving_atom": 88}, {"atoms": "Si2–H10", "group": "H", "length_ang": 1.481, "bond_order": 0.86, "charge": -0.21, "angle_from_the_leaving_atom": 122}], "other_changing_bonds": [{"atoms": "F5–H16", "length_ang": 1.511, "bond_order": 0.16}, {"atoms": "O6–H20", "length_ang": 1.243, "bond_order": 0.39}, {"atoms": "O8–H20", "length_ang": 1.177, "bond_order": 0.45}]}, {"point": "intermediate 1", "what": "an adduct", "molecules": "GeSiH₆O₂F⁻ + H₃O⁺ + 2 H₂O", "free_energy_at_25_C_kJ_per_mol": {"ωB97M-V": 47.8, "PBE0-D3(BJ)": 47.3, "r²SCAN-D4": 42.6, "LC-ωPBE-D3(BJ)": 50.1, "CCSD(T)": 57.1, "ωB97M-V in C-PCM": 54.0}, "energy_without_thermal_terms_by_ωB97M-V_kJ_per_mol": -17.7, "centre": "Si2", "centre's_charge": 1.33, "centre's_neighbours": [{"atoms": "Si2–Ge4", "group": "GeH₃, which leaves", "length_ang": 2.404, "bond_order": 0.88, "charge": 0.11}, {"atoms": "Si2–O1", "group": "OH", "length_ang": 1.724, "bond_order": 0.63, "charge": -0.86, "hydrogen_bonds_accepted": 1, "angle_from_the_leaving_atom": 117}, {"atoms": "Si2–O3", "group": "OH", "length_ang": 1.781, "bond_order": 0.55, "charge": -0.91, "hydrogen_bonds_accepted": 1, "angle_from_the_leaving_atom": 91}, {"atoms": "Si2–F5", "group": "F", "length_ang": 1.777, "bond_order": 0.43, "charge": -0.68, "hydrogen_bonds_accepted": 0, "angle_from_the_leaving_atom": 87}, {"atoms": "Si2–H10", "group": "H", "length_ang": 1.489, "bond_order": 0.85, "charge": -0.23, "angle_from_the_leaving_atom": 126}]}, {"point": "saddle 2", "what": "Between the two ends of its descents, Si2–Ge4 breaks.", "unstable_mode_per_cm": "52i", "that_mode_mostly_changes": ["Si2–Ge4"], "free_energy_at_25_C_kJ_per_mol": {"ωB97M-V": 53.5, "PBE0-D3(BJ)": 56.2, "r²SCAN-D4": 47.9, "LC-ωPBE-D3(BJ)": 74.0, "CCSD(T)": 61.7, "ωB97M-V in C-PCM": 60.1}, "energy_without_thermal_terms_by_ωB97M-V_kJ_per_mol": 0.3, "centre": "Si2", "centre's_charge": 1.66, "centre's_neighbours": [{"atoms": "Si2–Ge4", "group": "GeH₃, which leaves", "length_ang": 3.22, "bond_order": 0.24, "charge": -0.36}, {"atoms": "Si2–O1", "group": "OH", "length_ang": 1.654, "bond_order": 0.72, "charge": -0.87, "hydrogen_bonds_accepted": 1, "angle_from_the_leaving_atom": 82}, {"atoms": "Si2–O3", "group": "OH", "length_ang": 1.654, "bond_order": 0.72, "charge": -0.87, "hydrogen_bonds_accepted": 1, "angle_from_the_leaving_atom": 82}, {"atoms": "Si2–F5", "group": "F", "length_ang": 1.635, "bond_order": 0.58, "charge": -0.61, "hydrogen_bonds_accepted": 0, "angle_from_the_leaving_atom": 180}, {"atoms": "Si2–H10", "group": "H", "length_ang": 1.463, "bond_order": 0.85, "charge": -0.2, "angle_from_the_leaving_atom": 78}], "other_imaginary_modes_counted_as_real_per_cm": ["39i"]}, {"point": "intermediate 2", "what": "an intermediate with the bond broken and a new group on the centre", "molecules": "SiH₃O₂F + GeH₃⁻ + H₃O⁺ + 2 H₂O", "free_energy_at_25_C_kJ_per_mol": {"ωB97M-V": 30.2, "PBE0-D3(BJ)": 31.9, "r²SCAN-D4": 21.5, "LC-ωPBE-D3(BJ)": 51.0, "CCSD(T)": 35.9, "ωB97M-V in C-PCM": 34.4}, "energy_without_thermal_terms_by_ωB97M-V_kJ_per_mol": -20.6, "centre": "Si2", "centre's_charge": 1.75, "centre's_neighbours": [{"atoms": "Si2–Ge4", "group": "GeH₃, which leaves", "length_ang": 4.468, "bond_order": 0, "charge": -0.29}, {"atoms": "Si2–O1", "group": "OH", "length_ang": 1.615, "bond_order": 0.83, "charge": -0.92, "hydrogen_bonds_accepted": 0, "angle_from_the_leaving_atom": 70}, {"atoms": "Si2–O3", "group": "OH", "length_ang": 1.639, "bond_order": 0.74, "charge": -0.89, "hydrogen_bonds_accepted": 1, "angle_from_the_leaving_atom": 49}, {"atoms": "Si2–F5", "group": "F", "length_ang": 1.617, "bond_order": 0.61, "charge": -0.59, "hydrogen_bonds_accepted": 0, "angle_from_the_leaving_atom": 138}, {"atoms": "Si2–H10", "group": "H", "length_ang": 1.464, "bond_order": 0.85, "charge": -0.21, "angle_from_the_leaving_atom": 112}]}, {"point": "saddle 3", "what": "Between the two ends of its descents, H15 moves from O7 to Ge4.", "unstable_mode_per_cm": "368i", "that_mode_mostly_changes": ["Ge4–H15", "O7–H15"], "free_energy_at_25_C_kJ_per_mol": {"ωB97M-V": 27.8, "PBE0-D3(BJ)": 28.8, "r²SCAN-D4": 17.4, "LC-ωPBE-D3(BJ)": 46.6, "CCSD(T)": 33.5, "ωB97M-V in C-PCM": 30.3}, "energy_without_thermal_terms_by_ωB97M-V_kJ_per_mol": -18.9, "note": "By ωB97M-V, with the thermal terms, it lies under a neighbouring minimum, and so is no barrier from that side.", "centre": "Si2", "centre's_charge": 1.75, "centre's_neighbours": [{"atoms": "Si2–Ge4", "group": "GeH₃, which leaves", "length_ang": 4.462, "bond_order": 0, "charge": -0.22}, {"atoms": "Si2–O1", "group": "OH", "length_ang": 1.619, "bond_order": 0.8, "charge": -0.93, "hydrogen_bonds_accepted": 0, "angle_from_the_leaving_atom": 67}, {"atoms": "Si2–O3", "group": "OH", "length_ang": 1.636, "bond_order": 0.76, "charge": -0.88, "hydrogen_bonds_accepted": 1, "angle_from_the_leaving_atom": 49}, {"atoms": "Si2–F5", "group": "F", "length_ang": 1.616, "bond_order": 0.62, "charge": -0.59, "hydrogen_bonds_accepted": 0, "angle_from_the_leaving_atom": 109}, {"atoms": "Si2–H10", "group": "H", "length_ang": 1.465, "bond_order": 0.85, "charge": -0.21, "angle_from_the_leaving_atom": 142}], "other_changing_bonds": [{"atoms": "Ge4–H15", "length_ang": 1.983, "bond_order": 0.4}, {"atoms": "O7–H15", "length_ang": 1.133, "bond_order": 0.5}]}, {"point": "the products' complex", "molecules": "SiH₃O₂F + GeH₄ + 3 H₂O", "free_energy_at_25_C_kJ_per_mol": {"ωB97M-V": -105.6, "PBE0-D3(BJ)": -88.9, "r²SCAN-D4": -101.3, "LC-ωPBE-D3(BJ)": -95.4, "CCSD(T)": -103.7, "ωB97M-V in C-PCM": -100.6}, "energy_without_thermal_terms_by_ωB97M-V_kJ_per_mol": -150.2, "centre": "Si2", "centre's_charge": 1.74, "centre's_neighbours": [{"atoms": "Si2–Ge4", "group": "GeH₄, which leaves", "length_ang": 4.389, "bond_order": 0, "charge": 0.39}, {"atoms": "Si2–O1", "group": "OH", "length_ang": 1.614, "bond_order": 0.83, "charge": -0.94, "hydrogen_bonds_accepted": 0}, {"atoms": "Si2–O3", "group": "OH", "length_ang": 1.628, "bond_order": 0.76, "charge": -0.91, "hydrogen_bonds_accepted": 1}, {"atoms": "Si2–F5", "group": "F", "length_ang": 1.624, "bond_order": 0.6, "charge": -0.6, "hydrogen_bonds_accepted": 0}, {"atoms": "Si2–H10", "group": "H", "length_ang": 1.467, "bond_order": 0.85, "charge": -0.21}]}], "barrier": {"at_25_C_kJ_per_mol": {"ωB97M-V": 53.5, "PBE0-D3(BJ)": 56.2, "r²SCAN-D4": 47.9, "LC-ωPBE-D3(BJ)": 74.0, "CCSD(T)": 65.8, "ωB97M-V in C-PCM": 66.0}, "range_over_the_methods_kJ_per_mol": 26.1, "that_range_as_percent_of_ωB97M-V's_barrier": 49, "by_ωB97M-V_it_runs": "from the separate reactants to saddle 2", "its_parts_by_ωB97M-V_kJ_per_mol": {"energy_in_a_vacuum": 55.2, "the_continuum": -54.9, "zero_point_energy": 4.5, "thermal_enthalpy": -0.5, "minus_T_times_entropy": 49.2}, "the_same_rise_by_the_structures'_B3LYP-D4_kJ_per_mol": 66.4}, "rates": [{"celsius": 25, "barrier_by_ωB97M-V_kJ_per_mol": 53.5, "log10_of_the_rate_per_second_with_1_mol_per_L_of_etchant": {"ωB97M-V": 3.4, "PBE0-D3(BJ)": 2.9, "r²SCAN-D4": 4.4, "LC-ωPBE-D3(BJ)": -0.2, "CCSD(T)": 1.3, "ωB97M-V in C-PCM": 1.2}, "log10_of_the_dilute_rate_constant_from_the_separate_reactants_by_ωB97M-V_L_per_mol_s": 3.4}, {"celsius": 80, "barrier_by_ωB97M-V_kJ_per_mol": 63.5, "log10_of_the_rate_per_second_with_1_mol_per_L_of_etchant": {"ωB97M-V": 3.5, "PBE0-D3(BJ)": 3.1, "r²SCAN-D4": 4.3, "LC-ωPBE-D3(BJ)": 0.4, "CCSD(T)": 1.6, "ωB97M-V in C-PCM": 1.5}}], "other_minima": [{"point": "intermediate 3", "what": "an adduct", "molecules": "GeSiH₇O₂F + 3 H₂O", "free_energy_at_25_C_kJ_per_mol": {"ωB97M-V": 12.4, "PBE0-D3(BJ)": 17.4, "r²SCAN-D4": 14.9, "LC-ωPBE-D3(BJ)": 15.9, "CCSD(T)": 17.2, "ωB97M-V in C-PCM": 12.1}, "energy_without_thermal_terms_by_ωB97M-V_kJ_per_mol": -44.1, "centre": "Si2", "centre's_charge": 1.3, "centre's_neighbours": [{"atoms": "Si2–Ge4", "group": "GeH₃, which leaves", "length_ang": 2.395, "bond_order": 0.91, "charge": 0.14}, {"atoms": "Si2–O1", "group": "OH", "length_ang": 1.692, "bond_order": 0.69, "charge": -0.88, "hydrogen_bonds_accepted": 1, "angle_from_the_leaving_atom": 119}, {"atoms": "Si2–O3", "group": "OH₂", "length_ang": 1.964, "bond_order": 0.37, "charge": -0.73, "hydrogen_bonds_accepted": 0, "angle_from_the_leaving_atom": 90}, {"atoms": "Si2–F5", "group": "F", "length_ang": 1.722, "bond_order": 0.48, "charge": -0.66, "hydrogen_bonds_accepted": 0, "angle_from_the_leaving_atom": 92}, {"atoms": "Si2–H10", "group": "H", "length_ang": 1.479, "bond_order": 0.86, "charge": -0.21, "angle_from_the_leaving_atom": 124}]}], "net_reaction": {"about": "That bond's reaction with the neutral reagent, between separate molecules in the continuum with no explicit water, each at 1 mol/L but for water, which is pure. Against eight measured equilibria, ωB97M-V's net reactions are 28 kJ/mol (109%) too favourable for the four in which HF replaces a borate's OH, and 6 (47%) off on average for the rest. Against the NBS tables (Wagman et al., J. Phys. Chem. Ref. Data 11, Suppl. 2, 1982), ωB97M-V in SMD hydrates a lone HF 14 kJ/mol (43%) too weakly, and a water 4 kJ/mol (16%) too strongly, which by itself makes the side with HF too high.", "smiles": "F + O[SiH](O)[GeH3] >> O[SiH](O)F + [GeH4]", "free_energy_at_25_C_kJ_per_mol": {"ωB97M-V": -149.4, "PBE0-D3(BJ)": -131.7, "r²SCAN-D4": -147.5, "LC-ωPBE-D3(BJ)": -139.3, "CCSD(T)": -146.2, "ωB97M-V in C-PCM": -151.3}, "energy_without_thermal_terms_by_ωB97M-V_kJ_per_mol": -141.1}, "other_saddles_or_held_points": {"about": "These are the structures' own B3LYP-D4 energies, with no thermal terms, above the reactants' complex. None is on the paths above.", "list": [{"between": ["the reactants' complex", "intermediate 3"], "is_a_saddle": true, "energy_kJ_per_mol": 55.2, "changing_bonds_ang": ["Si–F 1.89", "O–H 1.58", "F–H 1.50", "O–H 1.17", "O–H 1.26"]}, {"between": ["intermediate 3", "intermediate 2"], "is_a_saddle": true, "energy_kJ_per_mol": 64.8, "changing_bonds_ang": ["Si–Ge 3.09", "O–H 1.52", "O–H 1.42", "O–H 1.07", "O–H 1.03"]}]}, "starts_in_the_search": 8562, "series": ["Si–GeH₃, with H or OH on the centre, in which what changes is the number of OH groups on the centre", "SiH(OH)₂–GeH₃ with each etchant"], "structures_ang": {"the separate cluster": ["O -0.442 -1.701 1.087", "Si 0.398 -0.875 -0.080", "O 1.960 -0.558 0.377", "Ge -0.744 1.148 -0.652", "H -0.823 -1.207 1.831", "H 0.532 -1.844 -1.187", "H 2.138 0.203 0.952", "H -0.826 2.081 0.575", "H -0.011 1.902 -1.780", "H -2.182 0.850 -1.123"], "the reactants' complex": ["O 1.887 1.017 -0.645", "Si 0.902 1.477 0.596", "O -0.702 1.396 0.174", "Ge 1.265 0.121 2.537", "F 1.642 -1.562 -1.367", "O -1.800 -1.057 0.722", "O -0.703 -1.559 -1.746", "O -1.249 0.966 -2.550", "H 1.879 0.070 -0.918", "H 1.206 2.909 0.802", "H -1.180 0.561 0.406", "H 0.442 0.630 3.740", "H 2.753 0.115 2.948", "H 0.844 -1.340 2.267", "H -1.053 1.307 -1.649", "H -1.136 -1.509 -0.858", "H -1.361 -1.469 1.485", "H -0.907 -0.675 -2.159", "H 0.589 -1.583 -1.541", "H -2.752 -1.169 0.876", "H -0.567 1.354 -3.120"], "saddle 1": ["O 0.479 1.032 1.617", "Si 1.731 0.514 0.585", "O 2.167 2.123 0.094", "Ge 1.137 -0.214 -1.630", "F 1.340 -1.254 1.192", "O -2.325 -0.736 -0.397", "O -1.820 1.725 0.327", "O -1.000 -2.187 1.014", "H 0.100 0.320 2.154", "H 3.073 0.262 1.160", "H 1.485 2.617 -0.386", "H 0.442 -1.593 -1.757", "H 2.392 -0.291 -2.541", "H 0.200 0.809 -2.326", "H -0.959 1.597 0.801", "H -0.044 -1.850 1.070", "H -2.142 0.233 -0.159", "H -1.613 2.297 -0.428", "H -2.047 -0.847 -1.322", "H -1.628 -1.481 0.312", "H -0.968 -3.076 0.621"], "intermediate 1": ["O -0.849 -1.741 -0.036", "Si -1.889 -0.368 0.045", "O -1.269 0.073 1.656", "Ge -1.071 1.692 -0.884", "F -2.492 -0.769 -1.577", "O 1.310 0.462 2.086", "O 2.319 -0.049 -1.897", "O 1.655 -1.284 0.283", "H -0.981 -2.255 -0.848", "H -3.262 -0.608 0.569", "H -1.600 -0.498 2.366", "H -0.248 1.443 -2.180", "H -0.161 2.544 0.036", "H -2.221 2.634 -1.332", "H 1.579 0.543 -2.121", "H 0.311 0.379 2.007", "H 1.532 0.171 2.984", "H 0.665 -1.528 0.146", "H 3.086 0.538 -1.792", "H 1.950 -0.795 -0.562", "H 1.637 -0.583 1.049"], "saddle 2": ["O 0.662 -0.736 -1.200", "Si -0.959 -0.588 -0.900", "O -1.413 -0.258 0.656", "Ge -0.558 -3.542 0.317", "F -1.168 0.911 -1.518", "O 2.305 1.412 -0.822", "O 0.833 3.204 0.128", "O -0.774 2.167 1.745", "H 1.041 -1.573 -0.881", "H -1.873 -1.390 -1.713", "H -1.338 -1.015 1.262", "H 0.783 -4.396 0.457", "H -1.163 -3.973 1.730", "H -1.357 -4.627 -0.536", "H -0.360 2.031 2.612", "H 2.696 1.670 -1.673", "H 1.755 0.611 -1.009", "H 0.160 2.760 0.811", "H 0.308 3.609 -0.586", "H 1.443 2.457 -0.300", "H -1.021 1.266 1.419"], "intermediate 2": ["O 2.014 -0.908 -0.125", "Si 1.679 -0.471 -1.643", "O 0.415 0.562 -1.798", "Ge -0.079 2.476 1.219", "F 1.180 -1.745 -2.503", "O 0.192 -2.009 1.561", "O -1.728 -0.225 1.186", "O -2.185 -0.325 -1.342", "H 1.342 -1.304 0.487", "H 2.912 0.028 -2.256", "H 0.402 1.368 -1.235", "H -0.611 3.959 1.404", "H 1.288 2.661 2.006", "H 0.552 2.727 -0.235", "H -1.211 0.711 1.274", "H -1.294 -0.054 -1.662", "H 0.510 -2.072 2.477", "H -1.964 -0.310 0.189", "H -1.038 -0.933 1.375", "H -0.051 -2.916 1.310", "H -2.325 -1.220 -1.689"], "saddle 3": ["O 2.049 -0.762 -0.118", "Si 1.615 -0.521 -1.659", "O 0.358 0.508 -1.856", "Ge -0.187 2.456 1.133", "F 2.931 0.134 -2.330", "O 0.360 -1.955 1.636", "O -1.682 -0.273 1.228", "O -2.238 -0.418 -1.314", "H 1.437 -1.203 0.525", "H 1.287 -1.734 -2.412", "H 0.320 1.327 -1.313", "H -0.854 3.876 1.335", "H 1.164 2.725 1.910", "H 0.384 2.728 -0.334", "H -1.164 0.735 1.262", "H -2.383 -1.311 -1.665", "H 0.690 -1.953 2.550", "H -1.946 -0.393 0.252", "H -0.962 -0.944 1.412", "H 0.187 -2.888 1.427", "H -1.366 -0.136 -1.668"], "the products' complex": ["O 1.791 -1.295 1.758", "Si 0.717 -0.156 2.152", "O -0.655 -0.339 1.293", "Ge 0.253 1.555 -1.863", "F 1.313 1.317 1.819", "O -0.836 -2.058 -0.880", "O 1.886 -2.263 -0.708", "O -2.384 1.652 1.063", "H -0.852 -1.436 -0.117", "H 0.513 -0.170 3.604", "H -1.323 0.403 1.217", "H -1.000 0.730 -2.201", "H -0.094 2.592 -0.781", "H 0.736 2.287 -3.129", "H 1.867 -1.646 0.820", "H 0.914 -2.235 -0.901", "H -1.098 -1.517 -1.640", "H 1.365 0.625 -1.353", "H 2.273 -1.597 -1.298", "H -3.282 1.360 0.840", "H -2.103 2.192 0.305"], "intermediate 3": ["O -0.299 -0.573 -1.526", "Si -1.239 -0.850 -0.147", "O -0.645 0.906 0.504", "Ge -0.208 -1.889 1.749", "F -1.831 -2.360 -0.725", "O -1.472 2.961 -0.980", "O 2.419 -0.148 -1.322", "O 1.938 1.245 0.957", "H -0.399 -1.272 -2.192", "H -2.586 -0.241 -0.113", "H -0.955 1.679 -0.050", "H 0.610 -0.949 2.661", "H 0.744 -3.016 1.282", "H -1.276 -2.566 2.641", "H -2.390 3.210 -0.788", "H -1.470 2.735 -1.924", "H 1.458 -0.343 -1.436", "H 2.840 -1.013 -1.207", "H 2.262 0.720 0.180", "H 2.166 0.714 1.736", "H 0.332 1.053 0.700"]}, "run_times": ["search by a learned potential (OrbMol-v2) plus a model of solvation, 2 runs (11 to 21 atoms): 238 to 1,245 s each on 16 vCPUs (AMD EPYC, Intel Xeon).", "convergence of saddles, with the descents to their ends, by B3LYP-D4 in C-PCM water, in PySCF, 5 runs (21 atoms): 412 to 626 s each on 8 vCPUs (AMD EPYC).", "relaxation of the lowest candidates by B3LYP-D4 in C-PCM water, in PySCF, 5 runs (21 atoms): 185 to 292 s each on 8 vCPUs (AMD EPYC, Intel Xeon).", "vibrations by B3LYP-D4 in C-PCM water, in PySCF, 8 runs (21 atoms): 353 to 535 s each on 16 vCPUs (AMD EPYC, Intel Xeon).", "search by a learned potential (OrbMol-v2) plus a model of solvation, 4 runs (2 to 10 atoms): 11 to 215 s each on 4 vCPUs (AMD EPYC).", "relaxation of the lowest candidates by B3LYP-D4 in C-PCM water, in PySCF, 5 runs (2 to 11 atoms): 12 to 117 s each on 4 vCPUs (AMD EPYC).", "vibrations by B3LYP-D4 in C-PCM water, in PySCF, 5 runs (2 to 11 atoms): 7 to 113 s each on 4 vCPUs (AMD EPYC).", "def2-TZVPD single points in PySCF, in four functionals in SMD water, and in ωB97M-V also in C-PCM and a vacuum, 13 runs (2 to 21 atoms): 11 to 464 s each on 4 vCPUs (AMD EPYC)."]}